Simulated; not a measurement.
{"formula": "LiI", "space_group": "Fm-3m", "property": "relaxed structure and ground state", "method": {"name": "PBEsol", "program": "dft", "in_general": "The crystal is relaxed with density functional theory in a plane-wave PAW code, using PBEsol, a GGA functional, with spin. DFT starts from a learned potential's guess (PET-MAD or PET-OMat) where that lies near the starting structure, and from the starting structure too where the guess goes far. A few collinear magnetic orders are tried wherever a moment survives, and the relaxation keeps the starting symmetry unless such an order lowers it. All this is at 0 K, for perfectly ordered crystals, without zero-point energy, spin–orbit coupling, a Hubbard U or long-range dispersion forces.", "caveats": ["Spin–orbit coupling, which is left out, may narrow this gap. In our tests on 207 iodides, pooled over methods from PBE and r²SCAN to hybrids and G₀W₀, it took 0.2 eV off the gap in the median, and up to 0.5."]}, "values": {"volume_Å3_per_atom": 25.72, "density_g_per_cm3": 4.32, "formation_energy_eV_per_atom": -1.219, "band_gap_eV": 4.31, "least_direct_gap_eV": 4.35, "magnetic_order": "none"}, "structure": {"cell": {"a": 5.903}, "sites": [["Li", "4a", 0, 0, 0], ["I", "4b", 0.5, 0.5, 0.5]], "relaxed_in": "PBEsol", "starting_structure": "a measured one from the Crystallography Open Database", "before_relaxation": {"space_group": "Fm-3m", "cell": {"a": 6}, "sites": [["Li", "4a", 0, 0, 0], ["I", "4b", 0.5, 0.5, 0.5]]}}, "measured": ["Measured at an unlisted temperature: a = 6.000 Å (Wyckoff, Crystal Structures, volume 1, 1963; COD 9008669). The relaxed volume is 4.8% smaller."], "notes_on_the_results": {"notes": ["Relaxed LiI: space group Fm-3m, 2 atoms in the primitive cell, 25.72 Å³ per atom, 4.32 g/cm³", "Neighbours: Li has 6 I at 2.95 Å [LiI₆ octahedron]. I has 6 Li at 2.95 Å.", "Formation energy: −1.219 eV per atom, from bcc Li (space group Im-3m) and solid I₂ (space group Cmce).", "Magnetism: no moments survive from a start with parallel spins.", "Band gap (PBEsol): 4.31 eV, indirect, from a point near k = (0.17, 0.17, 0) to X. The least direct gap is 4.35 eV, at Γ. Spin–orbit coupling, which is left out, may narrow this gap. In our tests on 207 iodides, pooled over methods from PBE and r²SCAN to hybrids and G₀W₀, it took 0.2 eV off the gap in the median, and up to 0.5. Here k is in the reciprocal axes of the conventional cell."]}, "run_times": {"this_calculation": ["PBEsol single point, 2 runs (2 atoms): 1 s (9×9×9 k-mesh) and 4 s (6×6×6 k-mesh, spin-polarised) on 4 vCPUs (Intel Xeon).", "PBEsol relaxation (2 atoms, 6×6×6 k-mesh, 4 steps): 5 s on 4 vCPUs (Intel Xeon).", "PBEsol single point with band energies, 2 runs (2 atoms, 6×6×6 k-mesh): 2 s (bands at 15 k-points) and 3 s (bands at 46 k-points) on 4 vCPUs (Intel Xeon).", "Together these used 60 vCPU-seconds."]}}